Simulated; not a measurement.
{"formula": "C14H14IN3O3S", "space_group": "P-1", "property": "spin–orbit splittings at the band edges", "method": {"name": "r²SCAN with spin–orbit coupling", "program": "dft", "known_error": "In our tests on 11 semiconductors with no atom heavier than tellurium, r²SCAN's split-off energies were typically 5% under the measured ones (in Carrier and Wei, arXiv:cond-mat/0403409), while its gaps are usually too narrow, and its spin splittings have had only one test against measurement (Sakano et al., arXiv:1205.3005)."}, "notes": ["The bands, and so the gap, were made self-consistent with spin–orbit coupling, with no atom moved.", "The crystal has an inversion, which with time reversal keeps every level twofold, so no band's spins are split.", "Coordinates of k are in the reciprocal axes of the conventional cell.", "The remaining notes are on the crystal's structure and ground state.", "In a crystal of molecules, the gap in r²SCAN+rVV10 was typically 35 to 45% narrower than by G₀W₀ in our tests."], "values": {"r²SCAN_gap_without_the_coupling_eV": 2.8, "r²SCAN_gap_with_the_coupling_eV": 2.79, "valence_top_at": "zone-boundary point k = (0.5, 0, 0)", "conduction_bottom_at": "zone-boundary point k = (0.5, 0, 0.5)", "valence_spin_splitting_meV": 0, "valence_spin_splitting_coefficient_α_eV_Å": 0, "conduction_spin_splitting_meV": 0, "conduction_spin_splitting_coefficient_α_eV_Å": 0}, "structure": {"cell": {"a": 7.672, "b": 7.934, "c": 12.562, "alpha": 77.8, "beta": 88.14, "gamma": 84.48}, "sites": [["C", "2i", 0.0272, 0.4159, 0.3072], ["C", "2i", 0.0565, 0.2808, 0.3971], ["C", "2i", 0.0963, 0.7244, 0.2145], ["C", "2i", 0.1066, 0.5667, 0.3037], ["C", "2i", 0.1627, 0.2973, 0.4817], ["C", "2i", 0.2119, 0.581, 0.3884], ["C", "2i", 0.2222, 0.4825, 0.0115], ["C", "2i", 0.2322, 0.6381, 0.9404], ["C", "2i", 0.2423, 0.4489, 0.479], ["C", "2i", 0.2495, 0.9543, 0.7871], ["C", "2i", 0.332, 0.6452, 0.8429], ["C", "2i", 0.3956, 0.3354, 0.9002], ["C", "2i", 0.4143, 0.4855, 0.8251], ["C", "2i", 0.4443, 0.795, 0.6695], ["H", "2i", -0.002, 0.1606, 0.4022], ["H", "2i", 0.0544, 0.5946, 0.7594], ["H", "2i", 0.109, 0.9558, 0.7734], ["H", "2i", 0.1456, 0.4749, 0.0859], ["H", "2i", 0.1611, 0.7511, 0.9614], ["H", "2i", 0.185, 0.1896, 0.5505], ["H", "2i", 0.3021, 0.0626, 0.7319], ["H", "2i", 0.2659, 0.971, 0.8701], ["H", "2i", 0.3254, 0.4595, 0.5449], ["H", "2i", 0.3885, 0.7165, 0.6196], ["H", "2i", 0.4424, 0.927, 0.6228], ["H", "2i", 0.456, 0.2121, 0.8871], ["H", "2i", 0.4192, 0.2542, 0.3131], ["H", "2i", 0.4889, 0.4773, 0.7517], ["O", "2i", 0.0087, 0.7438, 0.1327], ["O", "2i", 0.2233, 0.8958, 0.4289], ["O", "2i", 0.4823, 0.769, 0.3448], ["N", "2i", 0.2005, 0.8442, 0.2366], ["N", "2i", 0.3028, 0.333, 0.9931], ["N", "2i", 0.3443, 0.7943, 0.7698], ["S", "2i", 0.2935, 0.7865, 0.3565], ["I", "2i", 0.2559, 0.09, 0.1118]], "relaxed_in": "r²SCAN+rVV10", "starting_structure": "a measured one from the Crystallography Open Database"}, "ground_state": {"method": "r²SCAN+rVV10", "program": "dft", "energy_above_hull_meV_per_atom": 273, "magnetic_order": "none"}, "notes_on_the_results": {"notes": ["Without the coupling, neither edge is a threefold level that lies clear of the other bands, so no split-off energy is given."]}, "run_times": {"this_property": ["r²SCAN single point, 2 runs (72 atoms): 8 s (18 k-points) and 14 s (60 k-points) on 16 vCPUs (AMD EPYC).", "r²SCAN single point with band energies, 3 runs (72 atoms, 18 k-points): from 18 s (bands at 45 k-points) to 64 s (bands at 86 k-points) on 16 vCPUs, summing to 2.1 min.", "r²SCAN+SOC single point with band energies (72 atoms, 18 k-points, with a search for the band edges over many further k-points): 54 s on 16 vCPUs (Intel Xeon).", "Together these used 54 vCPU-minutes."]}}